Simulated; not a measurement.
{"property": "capture of carriers at a defect's level", "host": "β-Si₃N₄", "formula": "Si3N4", "space_group": "P6_3/m", "defect": "Si on a site of N next to an interstitial H", "symbol": "Si_N–H_i", "level": "(+1/0)", "lies_on": "site 2 of N's 2 kinds (3 Si at a mean 1.74 Å in the crystal)", "series": ["Capture at the levels of Si_N–H_i in β-Si₃N₄", "Capture at the (+1/0) level of Si_N in β-Si₃N₄, alone and with a neighbouring defect", "Capture at the (+1/0) level of H_i in β-Si₃N₄, alone and with a neighbouring defect"], "method": "Every value is calculated by DFT, and not measured, in our plane-wave PAW DFT code. Each is under its method's name: the screened hybrid HSE06; DD-r²SCAN, which is r²SCAN with a share of 1/ε∞ = 0.248 of unscreened exact exchange; the middle-range hybrid HISS; or plain r²SCAN, whose gap is too narrow. The cell has 168 sites, on r²SCAN's lattice, with one mean-value k-point and smooth cutoffs centred on 480 eV (HSE06 and HISS) and 510 eV (DD-r²SCAN and r²SCAN). Each charge's start came from a search of many sites, shapes and spins in r²SCAN and HSE06, on an earlier build. HSE06 relaxed those starts. To find two states that a downhill path joins, one charge's structure is then given the other charge and relaxed. Each method relaxed both states at those spins, and followed each along the line through the minima, with closed shells kept unpolarised. Lower electronic states were searched for at both minima's structures, and not at the other points. The points take a looser SCF tolerance than the default, which moved a test's energy by under 0.2 meV. Where the carrier leaves its orbital on the defect, the difference of the two curves is extended as a straight line. Levels have Kumagai and Oba's correction (Phys. Rev. B 89, 195205), and count from that method's own band edges. The ions beyond the cell are added, as a second vibration that a point charge displaces, to the relaxation energies, Huang–Rhys factors, light, barriers and cross-sections. Cross-sections follow Alkauskas, Yan and Van de Walle (Phys. Rev. B 90, 075202), on each method's anharmonic curves. All take HSE06's electron–phonon coupling with the bands within 26 meV of the edge, uncorrected for the cell's charge, and a point charge's Sommerfeld factor at HSE06's harmonic mean mass. That analysis is by our own code. There is no spin–orbit coupling, dispersion term, vibrational entropy or narrowing of the gap by vibrations.", "lab_check": {"result": "This kind missed most of the marks that were set before it was compared with measurements. Only its levels passed. The figures are HSE06's, mostly for Si, Ge and GaN, and no gate oxide or silicon nitride was checked.", "levels": "Passed in HSE06 and DD-r²SCAN, and missed in the other two. 55 of 57 were found, and missed by 0.13 eV on average (10% of the gap), and by up to 0.67. DD-r²SCAN's missed by 0.13, HISS's by 0.18 and r²SCAN's by 0.28. Differences within a host missed by 0.14 eV, which is 90% of their mean size, though those over 0.2 eV had the right sign in 93% of pairs. The only three in oxides (Ga₂O₃ and ZnO) were all about 0.4 eV too shallow (34 to 71% of their depth). HSE06's gaps of GaN and AlN are 8% too narrow, and the other hybrids' 5 to 16% too wide. Oxides' gaps may be further off.", "relaxation_energies": "Missed. 20 were too large by 0.17 eV on average (53% of the measured mean), as an offset and not a factor, and the other hybrids' were larger still. In GaN about 0.07 eV of that comes from how the measured ones are defined. Changes within a host were good to 28%, and those over 0.1 eV had the right sign in 96% of pairs. Ten phonon energies were 37% too low, largely as they leave out the ions beyond the cell.", "light": "Missed. All 16 energies were too low, by 0.45 eV on average (17%; DD-r²SCAN's missed by 12% and HISS's by 11%) and by up to 1.3 in ZnO, though changes over 0.2 eV within a host all had the right sign. Ten widths in GaN were within 11% on average, but their order was unreliable.", "cross_sections": "Missed badly. 30 of 44 got a value. The 16 that release under three times their relaxation energy were off by a median factor of 10, and by up to 10⁵. The other 14 were off by a median factor of about 6,000, and by up to 10¹⁰ or more, nearly all too low, as were all 7 at attractive centres.", "barriers": "Missed. The cross-sections' own had a value for only 11, which missed by 0.02 eV on average, or as much as their size. Of the 16 classical barriers on the curves, 8 were under 0.1 eV, and the rest were 0.12 to 2.3 eV. So a high barrier or a small cross-section here doesn't show that the real capture is slow."}, "known_error": "A random sample, of 69 levels of 25 defects, was repeated in HSE06 in a cell about twice as large, at one k-point. In gaps over 2 eV the levels moved by 0.3% of the gap on average, the relaxation energies by 1.5% of their mean and the barriers by 5% of theirs. In narrower gaps those were 1.3%, 7% and 27%, the last mostly in a few cases. Cross-sections typically moved under twofold, but at worst by over 10⁵ (in Ge). By the later, fuller set of those repeats, about one in nine distances between the minima, and one in seven Huang–Rhys factors, moved by 10% or more. Searching 26 crossings in all coordinates changed their barriers by about 20% of their mean, and lowered 5 by over 0.1 eV. In a small cell, VASP's HSE06 repeated 172 sums of the two relaxation energies to 0.3% of their mean in the wider gaps, and to 0.5% in the narrower. In one more it ended in another electronic state, and was 55% higher. A barrier that rests on an extended curve is rough. Searching 61 defects again, with three times the random moves, found a lower state at 7 of their 183 stable charges (4%).", "definitions": "Q is the mass-weighted distance along the straight line from the higher charge's minimum (x = 0) to the lower's (x = 1). A charge's relaxation energy is its energy at the other's structure above its own minimum. Its phonon energy is from the cell's curvature along Q about that minimum, and its Huang–Rhys factor counts the phonons in its relaxation. A barrier on the curves is the least classical energy at which the two states meet, with the carrier at its band's edge. Tunnelling or a crossing off the line can make a real activation energy far lower, and a repulsive centre's field adds to it. Marcus's is (released − λ)²/4λ, for the mean relaxation energy λ, where the two are within twofold. A capture is inverted if it releases more than the final charge's relaxation energy. Light's energies are vertical ones, between the level and that band's edge. They're given where they lie in the gap and both charges keep the carrier on the defect, and don't show that it glows. A width is at half height, for a Gaussian. It takes one vibration along the line for all those in the cell, and so is narrower than they would give wherever soft and stiff ones both take part. A cross-section is for direct capture by many phonons alone, into one final structure, and is the coefficient over √(3kT/m), with the density-of-states mass. It leaves out capture through excited or hydrogen-like states, other vibrations, Auger capture and light, so a real one can be far larger. The carrier is taken to be in its band, though many oxides trap holes by themselves. A host's atom between the sites, with an empty site beside it, has sometimes just swung aside by about 1 Å, with its bonds whole. A small v is a vacancy.", "notes_with_values_in_HSE06_unless_they_name_another_method": ["Some of these results are doubtful; see the notes after them."], "band_gap_eV": {"HSE06": 5.77, "DD-r²SCAN": 6.95, "HISS": 6.62, "r²SCAN": 4.99}, "level_above_valence_band_eV": {"HSE06": 1.37, "DD-r²SCAN": 1.88, "HISS": 1.73, "r²SCAN": 0.82}, "distance_between_the_minima_u½Å": {"HSE06": 2.56, "DD-r²SCAN": 2.66, "HISS": 2.69, "r²SCAN": 2.55}, "longest_move_of_an_atom_Å": {"HSE06": 0.36, "DD-r²SCAN": 0.37, "HISS": 0.38, "r²SCAN": 0.35}, "part_of_each_relaxation_energy_from_ions_beyond_the_cell_eV": 0.21, "states": [{"charge": 1, "net_spin_μB": 1, "structure_in_HSE06": "One Si lies 0.71 Å from a 3-fold site of N, with 1 H at 1.47 Å, 3 Si at 2.19 to 2.36 Å and 2 N at 2.57 Å. One H lies between the sites, with 1 Si at 1.47 Å. Those two atoms are 1.47 Å apart. Of the host's other atoms, these have drawn together: Si–N from 3.11 to 1.97 Å.", "relaxation_energy_eV": {"HSE06": 1.17, "DD-r²SCAN": 1.24, "HISS": 1.29, "r²SCAN": 1.01}, "phonon_energy_meV": {"HSE06": 45, "DD-r²SCAN": 45, "HISS": 45, "r²SCAN": 42}, "Huang_Rhys_factor": {"HSE06": 23.0, "DD-r²SCAN": 25.0, "HISS": 25.0, "r²SCAN": 21.0}}, {"charge": 0, "net_spin_μB": 0, "structure_in_HSE06": "One Si lies 0.58 Å from a 3-fold site of N, with 1 H at 1.48 Å and 3 Si at 2.13 to 2.14 Å. One H lies between the sites, with 1 Si at 1.48 Å. Those two atoms are 1.48 Å apart.", "relaxation_energy_eV": {"HSE06": 1.4, "DD-r²SCAN": 1.53, "HISS": 1.59, "r²SCAN": 1.37}, "phonon_energy_meV": {"HSE06": 45, "DD-r²SCAN": 47, "HISS": 48, "r²SCAN": 45}, "Huang_Rhys_factor": {"HSE06": 28.0, "DD-r²SCAN": 30.0, "HISS": 31.0, "r²SCAN": 27.0}}], "electron_capture": {"reaction": "Si_N–H_i(+1) + e⁻ → Si_N–H_i(0)", "centre": "attractive", "energy_released_eV": {"HSE06": 4.4, "DD-r²SCAN": 5.07, "HISS": 4.89, "r²SCAN": 4.17}, "barrier_on_the_curves_eV": {"HSE06": "over 2.5", "DD-r²SCAN": "over 2.5", "HISS": "over 2.5", "r²SCAN": "over 2.5"}, "Marcus's_barrier_eV": {"HSE06": 1.89, "DD-r²SCAN": 2.45, "HISS": 2.07, "r²SCAN": 1.87}, "emitted_light_eV": {"HSE06": 3.0, "DD-r²SCAN": 3.54, "HISS": 3.3, "r²SCAN": 2.81}, "its_width_at_0_K_eV": {"HSE06": 0.59, "DD-r²SCAN": 0.61, "HISS": 0.61, "r²SCAN": 0.59}, "absorbed_light_that_frees_the_carrier_eV": {"HSE06": 5.57, "DD-r²SCAN": 6.31, "HISS": 6.18}, "doubts_on_the_cross_section": "In HSE06 the capture releases over three times its relaxation energy, where one vibration gives far too little, and other routes usually take over. An attractive centre often captures much faster through its hydrogen-like states.", "direct_multiphonon_cross_section_at_300_K_cm²": {"HSE06": "under 1e-24", "DD-r²SCAN": "under 1e-24", "HISS": "under 1e-24", "r²SCAN": "under 1e-24"}, "in_HSE06": {"coupling_eV_per_u½Å": 0.014, "coupling_taken_at": "Si_N–H_i(0)", "Sommerfeld_factor_at_300_K": 14.0}}, "hole_capture": {"reaction": "Si_N–H_i(0) + h⁺ → Si_N–H_i(+1)", "centre": "neutral", "energy_released_eV": {"HSE06": 1.37, "DD-r²SCAN": 1.88, "HISS": 1.73, "r²SCAN": 0.82}, "barrier_rests_on_an_extended_curve_in": "HSE06, DD-r²SCAN and HISS", "barrier_on_the_curves_eV": {"HSE06": 0.01, "HISS": 0.07, "r²SCAN": 0.02}, "Marcus's_barrier_eV": {"HSE06": 0.0, "DD-r²SCAN": 0.04, "HISS": 0.01, "r²SCAN": 0.03}, "emitted_light_eV": {"HSE06": 0.2, "DD-r²SCAN": 0.64, "HISS": 0.44}, "absorbed_light_that_frees_the_carrier_eV": {"HSE06": 2.77, "DD-r²SCAN": 3.41, "HISS": 3.32, "r²SCAN": 2.18}, "direct_multiphonon_cross_section_at_300_K_cm²": {"HSE06": 9.5e-16, "DD-r²SCAN": 8.7e-17, "HISS": 3.6e-16, "r²SCAN": 1.1e-15}, "its_range_among_the_hybrids_in_decades": 1.0, "in_HSE06": {"coupling_eV_per_u½Å": 0.0094, "coupling_taken_at": "Si_N–H_i(+1)", "Sommerfeld_factor_at_300_K": 1.0, "coefficient_at_300_K_cm³_per_s": 1.1e-08, "cross_section_cm²": {"150 K": 1.3e-15, "450 K": 7.8e-16}, "its_activation_energy_near_300_K_eV": -0.01}}, "agreement_between_methods": {"the_level_lies": {"in the gap's lower half": "HSE06, DD-r²SCAN, HISS and r²SCAN"}, "the_lower_barrier_on_the_curves_is": {"the hole's": "HSE06, DD-r²SCAN, HISS and r²SCAN"}, "the_electron's_capture_is": {"inverted": "HSE06, DD-r²SCAN, HISS and r²SCAN"}, "the_hole's_capture_is": {"inverted": "HSE06, DD-r²SCAN and HISS", "not inverted": "r²SCAN"}, "range_of_λ_among_the_hybrids_as_percent_of_its_mean": 11}, "atoms_in_HSE06": {"orbital_that_takes_the_carrier": "By Löwdin's projections at x = 0.5 and one k-point, which can make like atoms differ, it has 36% on Si1 (mostly p), 12% on N1 (mostly p), 12% on N2 (mostly p) and 12% on Si4 (mostly p), and 2% on the half of the atoms that is furthest from the defect.", "bonds_and_near_distances_that_change_most_Å_from_+1_to_0": ["Si4–N3 1.975 → 2.536", "Si4–Si1 2.360 → 2.126", "Si5–N3 1.834 → 1.757", "Si7–N3 1.828 → 1.760", "Si6–N3 1.829 → 1.761", "Si3–Si1 2.195 → 2.144"], "columns": "atom | place at x = 0, in Å from the defect's middle | move to x = 1, in Å | moments at x = 0 and 1, in μB", "nearest_atoms": ["Si1 | -0.73 -0.04 0.00 | -0.09 0.13 0.00 | 0.33 0.00", "H1 | 0.73 0.04 0.00 | -0.08 0.07 0.00 | 0.00 0.00", "Si2 | -1.40 1.26 1.64 | -0.01 0.06 0.02 | 0.04 0.00", "Si3 | -1.40 1.26 -1.64 | -0.01 0.06 -0.02 | 0.04 0.00", "Si4 | -1.23 -2.35 0.00 | -0.02 0.35 0.00 | 0.14 0.00", "N1 | -0.36 -2.09 1.50 | -0.02 -0.09 0.04 | 0.11 0.00", "N2 | -0.36 -2.09 -1.50 | -0.02 -0.09 -0.04 | 0.11 0.00", "N3 | -1.36 -4.32 -0.01 | -0.04 -0.21 0.00 | 0.00 0.00", "Si5 | -3.16 -3.97 -0.01 | 0.08 -0.03 0.00 | 0.01 0.00", "Si6 | -0.55 -4.99 1.49 | -0.01 -0.02 -0.02 | 0.00 0.00", "Si7 | -0.55 -4.99 -1.50 | -0.01 -0.02 0.02 | 0.00 0.00"]}, "curves_in_HSE06": {"columns": "x | Q in u½Å | the cell's energy in eV above its own minimum, of Si_N–H_i(+1) | of Si_N–H_i(0). Brackets mark a point that the curve leaves out, as one charge's electrons are changing their state there or before it, and a dash one that wasn't obtained.", "points": ["-0.88 | -2.24 | 2.684 | 5.670", "-0.71 | -1.82 | 1.471 | 4.162", "-0.52 | -1.34 | 0.654 | 2.981", "-0.34 | -0.88 | 0.239 | 2.197", "0.00 | 0.00 | 0.000 | 1.199", "0.25 | 0.64 | 0.080 | 0.706", "0.50 | 1.28 | 0.279 | 0.338", "0.75 | 1.92 | 0.571 | 0.092", "1.00 | 2.56 | 0.960 | 0.000", "1.31 | 3.36 | (1.560) | 0.178", "1.57 | 4.01 | – | 0.625", "1.83 | 4.68 | – | 1.418", "2.10 | 5.36 | – | 2.613"]}, "host_crystal": {"primitive_cell_Å": ["0.0000 0.0000 -2.9061", "3.8027 -6.5865 0.0000", "-7.6055 0.0000 0.0000"], "supercell_matrix": [[0, 2, 1], [0, 1, -1], [-4, -1, 0]], "nearest_image_Å": 13.2, "means_over_directions_in_r²SCAN": {"optical_permittivity": 4.02, "static_permittivity": 7.75, "mean_longitudinal_optical_phonon_meV": 130}, "masses_of_one_band_and_valley_in_HSE06": {"electron": {"density_of_states": 0.71, "harmonic_mean": 0.47}, "hole": {"density_of_states": 1.0, "harmonic_mean": 0.96}}}, "notes_on_the_results": {"notes_with_values_in_HSE06_unless_they_name_another_method": ["Si_N–H_i(+1) is never the lowest charge (a negative U), by at least 0.41 eV: +2 and 0 are equal at 1.77 eV from the valence band's edge, though their lowest states and its own aren't all on one kind of site."]}, "run_times": ["HSE06 relaxation and search for lower electronic states in our DFT code, 3 runs (169 atoms): 19 to 29 s each on one H100.", "HSE06 in our DFT code: both charges' relaxations, the points of both curves, and the searches for lower electronic states (169 atoms): 152 s on one H100.", "HSE06 relaxation of the perfect supercell, and band edges in the primitive cell, in our DFT code (168 atoms): 27 s on one H200.", "HSE06 electron–phonon couplings with the band edges in our DFT code (169 atoms): 113 s on one H100.", "DD-r²SCAN in our DFT code: both charges' relaxations, the points of both curves, and the searches for lower electronic states (169 atoms): 190 s on one H100.", "DD-r²SCAN relaxation of the perfect supercell, and band edges in the primitive cell, in our DFT code (168 atoms): 17 s on one H200.", "HISS in our DFT code: both charges' relaxations, the points of both curves, and the searches for lower electronic states (169 atoms): 202 s on one H100.", "HISS relaxation of the perfect supercell, and band edges in the primitive cell, in our DFT code (168 atoms): 37 s on one H200.", "r²SCAN in our DFT code: both charges' relaxations, the points of both curves, and the searches for lower electronic states (169 atoms): 491 s on 32 vCPUs (AMD EPYC 9755).", "r²SCAN relaxation of the perfect supercell, and band edges in the primitive cell, in our DFT code (168 atoms): 12 s on 32 vCPUs (AMD EPYC)."]}